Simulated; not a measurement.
{"formula": "AgSnO(AsO4)", "space_group": "C2/c", "property": "large polarons", "method": {"name": "r²SCAN, by Fröhlich's model and Feynman's solution of it, from the band masses, the Born charges and the vibrations at Γ", "program": "dft", "known_error": "In our tests on six simple semiconductors and halides, the electrons' coupling lay within 20% of the value that follows from measurements in five (listed by Devreese, arXiv:cond-mat/0004497) and was half of it in CuCl (whose measured phonon we took from memory), and holes, edges of d or f bands and compounds of Pb, Bi or Po weren't tested."}, "notes": ["Spin–orbit coupling is left out. Where an edge is made of the levels of Sn or As, other than s levels, it can change that carrier's mass severalfold, and the other values change with the mass.", "Masses are in electron masses, at the polar phonons' energy from each band edge, and α is the Fröhlich coupling. The model leaves out short-range forces, which can trap a carrier whatever its α.", "Here k is in the reciprocal vectors of the cell that is given.", "The remaining notes are on the crystal's structure and ground state.", "r²SCAN puts Cu's and Ag's filled d levels too high, so such a compound's gap is typically 0.8 to 1.5 eV too narrow, and can close."], "caution": "Some of these results are doubtful; see the notes after them.", "structure": {"cell": {"a": 6.998, "b": 9.05, "c": 7.32, "beta": 114.95}, "sites": [["Ag", "4e", 0, 0.3321, 0.25], ["Sn", "4a", 0, 0, 0], ["As", "4e", 0, 0.6819, 0.25], ["O", "4e", 0, 0.0788, 0.25], ["O", "8f", 0.1032, 0.2114, 0.6235], ["O", "8f", 0.1838, 0.4315, 0.9159]], "relaxed_in": "r²SCAN", "starting_structure": "a calculated one from the Alexandria database"}, "values": {"electron_frohlich_coupling": 1.61, "electron_polaron_binding_meV": 82, "electron_polaron_mass_m_e": 0.43, "hole_frohlich_coupling": 5.26, "hole_polaron_binding_meV": 281, "hole_polaron_mass_m_e": 16, "mean_longitudinal_polar_phonon_meV": 50}, "ground_state": {"method": "r²SCAN", "program": "dft", "energy_above_hull_meV_per_atom": 2, "magnetic_order": "none"}, "notes_on_the_results": {"notes": ["ε∞ is 3.84 and ε₀ is 10.2, and 1/ε∞ − 1/ε₀, as a mean over directions, is 0.162. The longitudinal polar modes that screen most lie between 24 and 109 meV. One mean stands for them only roughly.", "Electrons, at Γ: the conductivity mass is 0.32, and α uses ⟨√m⟩² = 0.32. Summed over the polar modes, α is 1.61, and with a mean phonon of 50 meV the length √(ħ/2mω) is 15.5 Å. The polaron is bound by 82.0 meV, and its mass is 0.43.", "Holes, at the zone-boundary point k = (0, 1, 0): the conductivity mass is 3.2, and α uses ⟨√m⟩² = 3.4. Summed over the polar modes, α is 5.26, and with a mean phonon of 49 meV the length √(ħ/2mω) is 4.8 Å. The polaron is bound by 281 meV, and its mass is 16. So heavy a carrier, with so short a length, may really be a small polaron, which this model doesn't describe. Another valley at a point near k = (0.08, 0, −0.37), 0.14 eV further from the gap, is left out.", "With so narrow a calculated gap, ε∞ and a light band's mass can be far off, and the polarons' values with them."]}, "run_times": {"this_property": ["r²SCAN DFPT Γ-point phonons, permittivity and Born charges with their ground state (16 atoms, 120 k-points, further k-points of its own for the field's response): 1.8 min on 16 vCPUs (AMD EPYC).", "r²SCAN single point with band energies, 2 runs (16 atoms, 45 k-points, bands at 105 k-points): 7 to 10 s each on 16 vCPUs (AMD EPYC).", "r²SCAN single point with band energies, 3 runs (16 atoms, 45 k-points, bands at 10 k-points): 17 to 18 s each on 4 vCPUs (Intel Xeon), summing to 53 s.", "Together these used 37 vCPU-minutes."]}}